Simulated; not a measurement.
{"formula": "Cs2SrU3Se8", "space_group": "R3m", "property": "effective masses", "method": {"name": "r²SCAN+rVV10 without spin–orbit coupling or phonons, as the bare bands' conductivity masses, averaged over each edge's carriers at 300 K", "program": "The DFT code and BoltzTraP2 26.3.1"}, "notes": ["A carrier's mass is the harmonic mean over directions.", "The distance to the next band is the least at one k-point, among the states within 0.1 eV of the edge.", "A density-of-states mass is that of one band with both spins which would hold as many carriers.", "The moments are held in their order, which a real crystal may have lost at 300 K. Another order, even of nearly the same energy, can halve or double a heavy mass.", "Values are capped at 50 mₑ. A heavier mass is only rough, and the interpolation's noise can make it far too light.", "In reality an actinide's 5f bands are much changed by spin–orbit coupling and by correlation, which are left out, so the figures for any edge that is made of them are only a rough guide.", "Coordinates of k are in the reciprocal axes of the conventional cell.", "The remaining notes are on the crystal's structure and ground state.", "A partly filled 5f shell has several states in r²SCAN, and a calculation can end in one that is up to 0.1 eV per atom above the lowest, with another gap and another ranking of the magnetic orders.", "The ground state's moments on uranium are the spins alone, without the orbital moments that spin–orbit coupling brings. The real moments on uranium, and their order, may be quite different, or they may vanish.", "r²SCAN puts the filled 5f levels of uranium too high and the empty ones too low, so the real gap may be much wider than r²SCAN's.", "r²SCAN+rVV10 can choose the wrong magnetic order, or give one to a crystal that really has none."], "caution": "Some of these results are doubtful; see the notes after them.", "values": {"electron_mass_mₑ": 3.3, "electron_masses_by_direction_mₑ": {"in the ab plane": 2.2, "along c": "over 50"}, "electron_density_of_states_mass_mₑ": 5.1, "effective_density_of_conduction_states_at_300_K_per_cm3": 2.9e+20, "conduction_bottom_at": "near k = (0.33, 0.33, 0.5)", "distance_to_the_next_conduction_band_of_its_spin_eV": 0.04, "distance_to_the_conduction_bottom_of_the_other_spin_eV": 1.12, "hole_mass_mₑ": 9.7, "hole_masses_by_direction_mₑ": {"in the ab plane": 6.5, "along c": "over 50"}, "hole_density_of_states_mass_mₑ": 6.7, "effective_density_of_valence_states_at_300_K_per_cm3": 4.3e+20, "valence_top_at": "near k = (0.33, 0.33, 0.5)", "distance_to_the_next_valence_band_of_its_spin_eV": 0.0, "distance_to_the_valence_top_of_the_other_spin_eV": 1.31}, "structure": {"cell": {"a": 8.518, "c": 26.406}, "sites": [["Cs", "3a", 0, 0, 0], ["Cs", "3a", 0, 0, 0.3473], ["Sr", "3a", 0, 0, 0.5072], ["U", "9b", 0.1647, 0.8353, 0.8309], ["Se", "3a", 0, 0, 0.2186], ["Se", "3a", 0, 0, 0.773], ["Se", "9b", 0.1586, 0.8414, 0.1075], ["Se", "9b", 0.1826, 0.8174, 0.5581]], "relaxed_in": "r²SCAN+rVV10", "starting_structure": "a calculated one from the Alexandria database"}, "ground_state": {"method": "r²SCAN+rVV10", "program": "dft", "energy_above_hull_meV_per_atom": 41, "magnetic_order": "ferromagnetic", "kind_of_order_is_decided_in_this_method": false}, "notes_on_the_results": {"notes": ["Electrons, whose edge lies at a point near k = (0.33, 0.33, 0.5): 2.17 mₑ in the ab plane and 600 along c, with a harmonic mean of 3.26. Their density-of-states mass, that of one band with both spins which would hold as many carriers as all their valleys do, is 5.07 mₑ. At the edge's own wavevector, the next band of its spin lies 0.16 eV higher. Among the states within 0.1 eV of the edge, that vertical distance falls to about 0.04 eV. The other spin's edge lies about 1.12 eV higher.", "Holes, whose edge lies at a point near k = (0.33, 0.33, 0.5): 6.49 mₑ in the ab plane and 5100 along c, with a harmonic mean of 9.72. Their density-of-states mass, that of one band with both spins which would hold as many carriers as all their valleys do, is 6.68 mₑ. At the edge's own wavevector, the next band of its spin lies 0.27 eV lower. Among the states within 0.1 eV of the edge, that vertical distance falls to zero. The other spin's edge lies about 1.31 eV lower.", "HSE06 puts the valence top at Γ, so the holes' masses may differ from these.", "The gap of these bands, 0.41 eV, is well under HSE06's, 2.28, so their edges may be other states than the real ones, or have other shapes.", "The remaining notes are on the crystal's structure and ground state.", "The magnetic order is undecided, since the lowest states are too close to rank with confidence."], "on_the_method": {"known_error": "We have no test on magnets or on bands as narrow as its electrons' and holes', whose masses depend strongly on the functional, and whose real carriers often hop as small polarons."}}, "run_times": {"this_property": ["r²SCAN+rVV10 single point with band energies, 6 runs (14 atoms, 98 k-points, spin-polarised): from 47 s (bands at 2 k-points) to 4.3 min (bands at 105 k-points) on 16 vCPUs, summing to 12 min.", "BoltzTraP2, band interpolation and Boltzmann transport (14 atoms, 8 bands, 351 irreducible k-points): 4 s on 4 vCPUs (AMD EPYC).", "Together these used 3.2 vCPU-hours."]}}